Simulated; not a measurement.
{"formula": "Sr4Zr3TiO12", "space_group": "P-1", "property": "lattice thermal conductivity", "of": {"temperature_K": 300}, "method": {"name": "the phonons' Boltzmann equation with three-phonon, four-phonon and isotope scattering, and wave-like tunnelling between branches, on forces from r²SCAN", "program": "The DFT code, phono3py 4.13 and FourPhonon 1.3, with our own scripts for the force constants", "known_error": "In our test of r²SCAN near 300 K on 7 crystals with such strongly damped phonons, it was typically a factor of 1.4 from the measured value, and mostly too low. Our tests had no runs at half the displacements."}, "notes": ["Zr and Ti are ordered here on sites with like surroundings, over which a real sample may mix them at random. The conductivity is the ordered model's. Scattering by disorder is left out, so the disordered alloy's may be several times lower, above all where it mixes unlike masses.", "The conductivity is a mean over directions, for the perfect lattice as it is at 0 K, whether or not that survives to this temperature.", "The force constants were fitted to the forces in 142 randomly displaced supercells, with Born charges found by perturbation theory with r²SCAN.", "The strongest bonds set the cubic forces' share, which says little of a loosely held atom.", "The carriers' medians are weighted by the heat that each mode carries, and that of the free path needn't be the product of the other two. These medians follow whichever modes still carry the heat, so more scattering can raise them.", "Branches are counted from the lowest at each wavevector.", "The phonons' mesh has 405 wavevectors, and a listed mode's share of the heat is that of all its equivalent wavevectors together. The modes nearest Γ also stand for the longer waves that the mesh misses, so their shares, and those of the lowest frequencies, depend on the mesh. The four-phonon rates are sampled at random, so the lifetime and share of a mode that is scattered mostly that way can be far off.", "Tunnelling between branches is in the conductivity, and is left out of the shares of the heat and of the medians.", "An element's sites are numbered in the order in which the structure lists them.", "Wavevectors q are in the reciprocal axes of the conventional cell.", "The remaining notes are on the crystal's structure and ground state.", "In a wide-gap oxide of Ti, V, Nb, Ta, Mo or W, the gap in r²SCAN is typically 0 to 15% below the measured edge of absorption, by our tests."], "caution": "Some of these results are doubtful; see the notes after them.", "structure": {"cell": {"a": 5.736, "b": 5.742, "c": 8.138, "alpha": 89.94, "beta": 89.97, "gamma": 89.94}, "sites": [["Sr", "2i", 0.0022, 0.4805, 0.7416], ["Sr", "2i", 0.4975, 0.9778, 0.7421], ["Zr", "1a", 0, 0, 0], ["Zr", "1b", 0, 0, 0.5], ["Zr", "1e", 0.5, 0.5, 0], ["Ti", "1h", 0.5, 0.5, 0.5], ["O", "2i", 0.0636, 0.9849, 0.2511], ["O", "2i", 0.2023, 0.7017, 0.9663], ["O", "2i", 0.2417, 0.7264, 0.5309], ["O", "2i", 0.2735, 0.241, 0.5287], ["O", "2i", 0.2985, 0.2022, 0.9694], ["O", "2i", 0.4424, 0.4916, 0.2592]], "relaxed_in": "r²SCAN", "starting_structure": "a calculated one from the Materials Project"}, "values": {"conductivity_W_per_m_K": 2.1, "conductivity_by_axis_W_per_m_K": {"a": 2.1, "b": 2.0, "c": 2.2}, "isotopically_pure_conductivity_W_per_m_K": 2.1, "conductivity_in_100_nm_grains_W_per_m_K": 2.0, "conductivity_by_axis_within_one_100_nm_grain_W_per_m_K": {"a": 2.0, "b": 1.9, "c": 2.0}, "frequency_below_which_heat_is_carried_in_100_nm_grains_cm-1": {"50%": 144, "90%": 354}, "percent_of_heat_by_the_lowest_three_branches_in_100_nm_grains": 32, "lattice_thermal_diffusivity_mm2_per_s": 0.82, "isochoric_heat_capacity_MJ_per_m3_K": 2.53, "heat_carriers": {"median_free_path_nm": 1.5, "median_speed_km_per_s": 2.5, "median_lifetime_ps": 0.77, "percent_of_heat_capacity_that_carries_half_the_heat": 5.4}, "frequency_below_which_heat_is_carried_cm-1": {"50%": 131, "90%": 345}, "percent_of_heat_by_frequency_cm-1": {"0 to 50": 25, "50 to 100": 19, "100 to 150": 13, "150 to 200": 14, "200 to 250": 10, "250 to 300": 6, "300 to 350": 5, "350 to 400": 4, "over 400": 5}, "percent_of_heat_by_branch": {"1": 9, "2": 21, "3": 7, "4": 2, "5": 2, "6": 1, "7 to 60": 58}, "modes_that_carry_the_most_heat": [{"branch": 2, "at": "q = (0, 0, 1/5)", "equivalent_wavevectors": 2, "frequency_cm-1": 33, "speed_km_per_s": 3.8, "lifetime_ps": 20, "percent_of_heat": 4.6}, {"branch": 3, "at": "q = (1/9, 0, 0)", "equivalent_wavevectors": 2, "frequency_cm-1": 46, "speed_km_per_s": 6.6, "lifetime_ps": 5.3, "percent_of_heat": 2.6}, {"branch": 2, "at": "q = (1/9, 0, 0)", "equivalent_wavevectors": 2, "frequency_cm-1": 27, "speed_km_per_s": 4.0, "lifetime_ps": 13, "percent_of_heat": 2.2}, {"branch": 3, "at": "q = (0, 0, 1/5)", "equivalent_wavevectors": 2, "frequency_cm-1": 59, "speed_km_per_s": 6.7, "lifetime_ps": 2.4, "percent_of_heat": 1.6}, {"branch": 1, "at": "q = (0, 0, 1/5)", "equivalent_wavevectors": 2, "frequency_cm-1": 32, "speed_km_per_s": 3.4, "lifetime_ps": 8.8, "percent_of_heat": 1.5}, {"branch": 2, "at": "q = (0, 1/9, 0)", "equivalent_wavevectors": 2, "frequency_cm-1": 26, "speed_km_per_s": 3.8, "lifetime_ps": 9.3, "percent_of_heat": 1.5}, {"branch": 3, "at": "q = (0, 1/9, 0)", "equivalent_wavevectors": 2, "frequency_cm-1": 44, "speed_km_per_s": 6.1, "lifetime_ps": 2.8, "percent_of_heat": 1.1}, {"branch": 2, "at": "q = (1/9, −1/9, 0)", "equivalent_wavevectors": 2, "frequency_cm-1": 36, "speed_km_per_s": 3.6, "lifetime_ps": 8.1, "percent_of_heat": 1.1}], "heat_capacity_weighted_anharmonic_linewidth_percent_of_frequency": 5.7, "cubic_forces_at_classical_thermal_displacements_percent_of_harmonic": 14, "four_phonon_percent_of_heat_carrying_phonons_scattering": 19, "tunnelling_percent_of_conductivity": 46}, "ground_state": {"method": "r²SCAN", "program": "dft", "energy_above_hull_meV_per_atom": 14, "magnetic_order": "none"}, "notes_on_the_results": {"notes": ["Each supercell was also run at half its displacements. The harmonic constants were fitted to the combination of both sets of forces in which the quartic ones cancel.", "The conductivity would be 15% higher without four-phonon scattering, and unchanged in the relaxation-time approximation.", "Our own correction for the longest sound waves, which phono3py's mesh samples poorly, gives 6% of the conductivity.", "The grains' walls are taken to scatter every phonon. The conductivity in grains includes 0.95 W/(m K) of tunnelling, which was calculated again with the walls' scattering added to the modes' widths. The values by axis within one grain include tunnelling.", "Tunnelling isn't calculated again for the mean values without four-phonon scattering and with one isotope of each element, but is held at 0.95 W/(m K).", "By the fitted force constants, the lowest optical mode at Γ is 49 cm⁻¹, with 45% of its kinetic energy on O (14% on O2 and 14% on O5), 23% on Zr (15% on Zr3), 19% on Sr (12% on Sr1) and 13% on Ti; and the lowest mode of the waves that double the cell, at q = (0, 0, 1/2), is 56 cm⁻¹, moving the atoms mostly along b, with 64% of its kinetic energy on Sr (42% on Sr2 and 21% on Sr1), 19% on O and 17% on Zr. A mode can be low because its atoms are heavy, so these shares needn't show which atom is held most loosely.", "At 300 K its phonons are strongly damped. Heat then also shifts their frequencies, which is left out, and can change the value by a third or more.", "A separate calculation of its harmonic spectrum, by frozen waves, found no imaginary mode at its own wavevectors."]}, "run_times": {"this_property": ["Drawing of randomly displaced supercells: 3 s on 4 vCPUs (AMD EPYC).", "r²SCAN single point, 144 runs: from 6 s (60 atoms, 6 k-points) to 27 s (100 atoms, 9 k-points) on 16 vCPUs, summing to 36 min.", "r²SCAN single point, 2 runs (60 atoms, 4 k-points): 18 to 19 s each on 4 vCPUs (AMD EPYC).", "r²SCAN DFPT permittivity and Born charges with their ground state (20 atoms, 36 k-points, further k-points of its own for the field's response): 29 s on 16 vCPUs (AMD EPYC).", "r²SCAN single point, 142 runs: from 16 s (60 atoms, 4 k-points) to 4.8 min (100 atoms, 6 k-points) on 4 vCPUs (Intel Xeon), summing to 2.6 h.", "phono3py and FourPhonon, phonon Boltzmann transport with three-phonon scattering and randomly sampled four-phonon processes, after a fit of force constants to given forces (20 atoms, 405 three-phonon q-points): 41 min on 16 vCPUs (AMD EPYC).", "Together these used 31 vCPU-hours."]}}